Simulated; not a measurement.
{"formula": "TiNb2Te6", "space_group": "C2/m", "property": "Bader charges", "method": {"name": "r²SCAN+rVV10, with Bader's analysis of the density", "program": "our DFT code", "known_error": "In our tests on over 100 crystals, our DFT code's and VASP's mean charges of an element differed by 0.01 e in the median, and by about 0.3 e at most, in perchlorates, where our DFT code's match a calculation with all the electrons."}, "notes": ["Sites are numbered by element in the order of the structure's list, and are given only where an element's atoms differ by 0.05 e or more.", "A Bader charge is not an oxidation state: in a salt it's usually smaller, and in an alloy it also counts how the atoms share the space.", "Our own script averages the atoms' charges, and gives any maximum of the density on a bond between two like atoms of a non-metal or metalloid to those atoms.", "Electrons between the atoms, as in an electride, count as an atom's unless the density has a maximum there.", "The values leave out spin–orbit coupling."], "caution": "The crystal's structure or ground state is in some doubt; see the notes after the results.", "values": {"mean_charges_e": {"Ti": 1.47, "Nb": 1.22, "Te": -0.65}, "charges_of_unlike_sites_e": {"Te1": -0.65, "Te2": -0.61, "Te3": -0.7}, "mean_basin_volumes_Å3": {"Ti": 10.9, "Nb": 15.6, "Te": 33.9}}, "structure": {"cell": {"a": 14.992, "b": 3.722, "c": 9.413, "beta": 110.95}, "sites": [["Ti", "2a", 0, 0, 0], ["Nb", "4i", 0.3254, 0, 0.6518], ["Te", "4i", 0.0261, 0, 0.3068], ["Te", "4i", 0.3146, 0, 0.3524], ["Te", "4i", 0.3595, 0, 0.9713]], "relaxed_in": "r²SCAN+rVV10", "starting_structure": "a calculated one from the Alexandria database"}, "ground_state": {"method": "r²SCAN+rVV10", "program": "our DFT code", "energy_above_hull_meV_per_atom": 23, "magnetic_order": "ferromagnetic", "kind_of_order_is_decided_in_this_method": false}, "notes_on_the_results": {"notes": ["The remaining notes are on the crystal's structure and ground state.", "The magnetic order is undecided, since the lowest states are too close to rank with confidence. DFT often gives a metal weak moments that the real one lacks, so this one's may not be real."]}, "run_times": {"this_property": ["Our DFT code, r²SCAN+rVV10 single point with Bader charges (9 atoms, 432 k-points, spin-polarised): 96 s on 16 vCPUs (AMD EPYC)."]}}